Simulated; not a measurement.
{"formula": "MgZrAu2", "space_group": "P4/mmm", "property": "optical response and colour of a metal", "method": {"name": "r²SCAN", "program": "dft", "known_error": "In our tests on 21 metals, its reflectance near 633 nm missed the measured one by 4 percentage points in the median, but by 19 to 28 in copper, TiN and AuAl₂, and in an earlier test by 38 in VN."}, "notes": ["The spectrum is that of independent particles, without local fields or spin–orbit coupling. The free electrons' damping isn't calculated, but taken as 0.1 eV. The transitions between bands are smeared by 0.1 eV, and their lifetimes, which would smooth peaks and dips, are left out.", "A reflectance is a flat surface's at normal incidence, and the colour is that of its mirror reflection in daylight. They and ε are means over polarisations. The film is free-standing and has that mean ε, and the sunlight is AM1.5G. The sphere is far smaller than the wavelength, and a value for a range is a mean over photon energy. The dip is the lowest clear local minimum from 390 to 750 nm, and its place is only rough.", "r²SCAN puts the filled d bands of Au too high, so any transitions from them begin too low, in a true metal by some tenths of an eV. These are the figures of the magnetic order that is given, and can change much with that order. The plasma energy and colour can be far off if the moments are false.", "The lowest plasmon is taken as the first energy at which ε₁ rises through zero with an ε₂ under 2, or under 5 if that zero is sharp. The strongest peak of energy loss can lie far higher. Over 8 eV ε₁ often grazes zero, so the plasmon can be many eV wide, and another zero could have counted. Its energy hasn't been tested against measurement.", "The remaining notes are on the crystal's structure and ground state.", "r²SCAN can give a metal moments that are too large, or that the real one lacks, and can choose the wrong order."], "caution": "The crystal's structure or ground state is in some doubt; see the notes after the results.", "structure": {"cell": {"a": 3.209, "c": 7.237}, "sites": [["Mg", "1a", 0, 0, 0], ["Zr", "1b", 0, 0, 0.5], ["Au", "2h", 0.5, 0.5, 0.2361]], "relaxed_in": "r²SCAN", "starting_structure": "a calculated one from the Open Quantum Materials Database"}, "values": {"unscreened_plasma_energy_of_free_electrons_eV": 6.33, "least_unscreened_plasma_energy_over_polarisations_eV": 5.42, "polarisation_of_plasmon_and_onset": "across c", "lowest_plasmon_eV": 11.26, "interband_onset_eV": null, "reflectance_percent": {"450 nm": 46, "550 nm": 52, "633 nm": 55, "650 nm": 57}, "permittivity_at_633_nm": {"ε1": -4.5, "ε2": 11}, "dip_in_reflectance": {"wavelength_nm": 400, "reflectance_percent": 38}, "interband_ε2": {"0.5 eV": 42, "0.75 eV": 33, "1 eV": 33, "1.25 eV": 23, "1.5 eV": 13, "2 eV": 11, "3 eV": 8.3, "5 eV": 7.5}, "plasmonic_quality_−ε1/ε2_at_633_nm": 0.4, "colour_CIELAB": {"L*": 77, "a*": -1, "b*": 7, "C*": 7}, "sunlight_absorbed_by_an_opaque_piece_percent": 35, "daylight_through_a_10_nm_film_percent": 34, "width_of_hyperbolic_range_eV": 0.0, "absorption_of_a_small_sphere_in_water_um2_per_um3": {"400 to 700 nm": 23, "700 to 1350 nm": 5.0}, "mean_interband_ε2_from_800_to_2500_nm": 28}, "ground_state": {"method": "r²SCAN", "program": "dft", "energy_above_hull_meV_per_atom": 50, "magnetic_order": "ferromagnetic", "kind_of_order_is_decided_in_this_method": false}, "notes_on_the_results": {"notes": ["The free electrons' plasma energy is 6.33 eV (6.7 across c and 5.4 along c). The plasmon is given for light polarised across c, where the crystal conducts best. With the transitions between bands, the lowest plasmon lies at 11.26 eV, where that polarisation's ε₁ rises through zero and ε₂, with the free electrons' part, is 1.5.", "Up to 8 eV, the mean ε₂ of the transitions between bands has a local peak of 12 at 3.9 eV. For light polarised across c, the ε₂ of the transitions between bands is already over 1 at 0.3 eV, the lowest energy that is looked at, so no onset is given. A clear window, in which it stays under 1 just above the plasmon, is looked for only where the plasmon lies under 5 eV.", "At 633 nm, depending on the polarisation, it reflects 53% across c and 61% along c, a contrast of 9 points by the unrounded values.", "The absorption of a small sphere of it in water has no strong, clear peak between 0.5 and 5 eV, but rises to 70 μm² per μm³ by 5 eV. The sphere's plasmon needs ε₁ near −3.5 and a small ε₂.", "From 2.73 eV to 4.18 eV, ε₁ is negative for one polarisation and positive for another, and that is the widest of several such stretches. But to count as hyperbolic it has to be larger in size than ε₂ in both, and no such range is 0.05 eV wide. Within that stretch it comes nearest at 3.92 eV, where ε is −3.3 + 10i across c and 4.8 + 14i along c.", "The remaining notes are on the crystal's structure and ground state.", "The crystal lies 50 meV per atom above another structure of this formula, one from the Materials Project in space group Fm-3m.", "The magnetic order is undecided, since the lowest states are too close to rank with confidence."]}, "run_times": {"this_property": ["r²SCAN single point with independent-particle optics (4 atoms, 3,072 k-points, 1,536-point k-mesh for the optics, 60 bands, k·p interpolation between the k-points, spin-polarised): 1.9 min on 4 vCPUs (Intel Xeon)."]}}